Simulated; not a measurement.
{"formula": "Au4GaSnSb2", "space_group": "I4/mmm", "property": "optical response and colour of a metal", "method": {"name": "r²SCAN", "program": "dft", "known_error": "In our tests on 21 metals, its reflectance near 633 nm missed the measured one by 4 percentage points in the median, but by 19 to 28 in copper, TiN and AuAl₂, and in an earlier test by 38 in VN."}, "notes": ["The spectrum is that of independent particles, without local fields or spin–orbit coupling. The free electrons' damping isn't calculated, but taken as 0.1 eV. The transitions between bands are smeared by 0.1 eV, and their lifetimes, which would smooth peaks and dips, are left out.", "A reflectance is a flat surface's at normal incidence, and the colour is that of its mirror reflection in daylight. They and ε are means over polarisations. The film is free-standing and has that mean ε, and the sunlight is AM1.5G. The sphere is far smaller than the wavelength, and a value for a range is a mean over photon energy. The dip is the lowest clear local minimum from 390 to 750 nm, and its place is only rough.", "r²SCAN puts the filled d bands of Au too high, so any transitions from them begin too low, in a true metal by some tenths of an eV.", "The lowest plasmon is taken as the first energy at which ε₁ rises through zero with an ε₂ under 2, or under 5 if that zero is sharp. The strongest peak of energy loss can lie far higher. Over 8 eV ε₁ often grazes zero, so the plasmon can be many eV wide, and another zero could have counted. Its energy hasn't been tested against measurement."], "structure": {"cell": {"a": 5.618, "c": 11.299}, "sites": [["Au", "4c", 0, 0.5, 0], ["Au", "4e", 0, 0, 0.2373], ["Ga", "2a", 0, 0, 0], ["Sn", "2b", 0, 0, 0.5], ["Sb", "4d", 0, 0.5, 0.25]], "relaxed_in": "r²SCAN", "starting_structure": "a calculated one from the Alexandria database"}, "values": {"unscreened_plasma_energy_of_free_electrons_eV": 8.27, "least_unscreened_plasma_energy_over_polarisations_eV": 7.84, "polarisation_of_plasmon_and_onset": "none, as they are those of the mean ε", "lowest_plasmon_eV": 10.15, "interband_onset_eV": null, "reflectance_percent": {"450 nm": 82, "550 nm": 79, "633 nm": 77, "650 nm": 78}, "permittivity_at_633_nm": {"ε1": -23, "ε2": 25}, "dip_in_reflectance": {"wavelength_nm": 610, "reflectance_percent": 77}, "interband_ε2": {"0.5 eV": 142, "0.75 eV": 49, "1 eV": 30, "1.25 eV": 29, "1.5 eV": 26, "2 eV": 24, "3 eV": 6.8, "5 eV": 3.2}, "plasmonic_quality_−ε1/ε2_at_633_nm": 0.94, "colour_CIELAB": {"L*": 91, "a*": -1, "b*": -3, "C*": 3}, "sunlight_absorbed_by_an_opaque_piece_percent": 17, "daylight_through_a_10_nm_film_percent": 14, "width_of_hyperbolic_range_eV": 0.0, "absorption_of_a_small_sphere_in_water_um2_per_um3": {"400 to 700 nm": 7.1, "700 to 1350 nm": 2.0}, "mean_interband_ε2_from_800_to_2500_nm": 45}, "ground_state": {"method": "r²SCAN", "program": "dft", "energy_above_hull_meV_per_atom": 59, "magnetic_order": "none"}, "notes_on_the_results": {"notes": ["The free electrons' plasma energy is 8.27 eV (8.5 across c and 7.8 along c). With the transitions between bands, the lowest plasmon lies at 10.15 eV, where the mean ε₁ rises through zero and ε₂, with the free electrons' part, is 1.3.", "The mean ε₂ of the transitions between bands is already over 1 at 0.3 eV, the lowest energy that is looked at, so no onset is given. A clear window, in which it stays under 1 just above the plasmon, is looked for only where the plasmon lies under 5 eV.", "At 633 nm, depending on the polarisation, it reflects 79% across c and 74% along c, a contrast of 5 points.", "The absorption of a small sphere of it in water has no strong, clear peak between 0.5 and 5 eV, but rises to 165 μm² per μm³ by 5 eV. The sphere's plasmon needs ε₁ near −3.5 and a small ε₂.", "The remaining notes are on the crystal's structure and ground state.", "The crystal's relaxation began in space group Fmmm with 8 atoms in the primitive cell, and ended within 0.03 Å of the higher symmetry of space group I4/mmm."]}, "run_times": {"this_property": ["r²SCAN single point with independent-particle optics (8 atoms, 400 k-points, 200-point k-mesh for the optics, 120 bands, k·p interpolation between the k-points): 1.9 min on 4 vCPUs (AMD EPYC)."]}}